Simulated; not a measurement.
{"material": "amorphous SiO₂/largely crystalline HfO₂ with an oxide layer of 75% U and 25% Al", "family": "dipole layers between amorphous silica and largely crystalline hafnia", "design": {"dopant": "U", "codopant": "Al", "share": 25}, "added_cations_1e14_per_cm2": {"Al": 1.81, "U": 5.44}, "method": "Learned potentials made this structure. NEP89 quenched the two films, and PET-MAD relaxed them, and then, with every mass set to 25 u, melted the middle of the stack at 5000 K, held it at 3200 K for 4.5 ps, cooled it to 1400 K in 9 ps and then to 100 K, and relaxed it. r²SCAN at 500 eV (PAW, Γ point, dipole correction) then relaxed it for up to 12 steps, towards 0.12 eV/Å. Atoms tagged 0 stayed where the potentials put them, and those tagged 2 moved as one body. The undoped stacks' and crystalline oxides' values were calculated beforehand in the DFT code, with the same PAW files. A threshold shift is the vacuum step of a blank, which is the same stack with a layer of HfO₂, less this stack's.", "check_against_measurements": "This method missed its check: for six elements, differences between mean shifts were 0.32 V off, where 0.25 was allowed and predicting no change gives 0.44. That supports a large change's direction, and not its size. The other quantities are unchecked. Measured with Al alone, in other stacks: +40 mV for each 10¹⁴/cm² (Suarez-Segovia et al., IEEE Electron Device Letters), and +0.12 V for 0.56 nm of its oxide (Zheng et al., IEEE Transactions on Electron Devices, 2022). No measured shift was compared for U.", "limits": "There is no silicon channel, gate metal or fixed charge, and the layer was put at the interface by hand. The potentials have no explicit long-range electrostatics. PET-MAD's energies favour large dipoles more than r²SCAN's do, so it probably exaggerates differences between layers. The slab's free faces can set its gap. The melt's height is fixed by an assumed volume for each oxide, which the added thickness mostly repeats.", "note": "This is one small glass. Its step scatters from glass to glass by 0.6 to 1.2 V, depending on the layer, so only the mean of many is a prediction. A state's shares are as the DFT code divides it among the atoms, and another division would give other shares.", "zero_of_the_shifts": "The blank only adds HfO₂ to HfO₂, which should shift nothing, yet its vacuum step lies 0.26 ± 0.05 V from that of the stack with no layer, for an unknown cause. So the zero of these shifts is unsure by about that much, and those from the blank were mostly more negative than the measured ones. This layer's mean shift is negative from the blank and positive from the stack with no layer, so the calculation doesn't show which way it moves a threshold.", "threshold_shift_of_all_cells_V": {"mean": -0.113, "standard_error": 0.063, "cells": 118, "mean_from_the_stack_with_no_layer": 0.161}, "left_out_of_the_mean_because": "the gap was under 0.2 eV", "r2SCAN": {"vacuum_step_hafnia_less_silica_eV": -2.776, "slab_gap_eV": 0.033, "highest_filled_state_shares": {"O": 0.95, "Si": 0.05, "Hf": 0.0, "U": 0.0, "Al": 0.0}, "lowest_empty_state_shares": {"O": 0.08, "Si": 0.0, "Hf": 0.0, "U": 0.91, "Al": 0.0}, "threshold_shift_V": 1.393, "largest_force_left_eV_per_angstrom": 2.713, "dopants": {"Al": {"effective_coordination_number": 3.8, "oxygen_bond_angstrom": 1.781, "share_of_its_oxygens_on_Si": 0.14, "share_of_its_oxygens_on_Hf": 0.43}, "U": {"effective_coordination_number": 4.35, "oxygen_bond_angstrom": 2.008, "share_of_its_oxygens_on_Si": 0.09, "share_of_its_oxygens_on_Hf": 0.43}}, "Si_O_Si_bridges": 46, "oxygens_on_one_Si": 4, "O_O_bonds": 0}, "structure_from_the_learned_potentials": {"cell_angstrom": [10.5, 10.5, 30.0], "elements": "O O O O O O O O Si O Si O O O Si O Si O O Si O Si O O Si Si Si O O O Si O O O Si O Si O O O Si O O O O O O O O Si Si Si Si O Si O O O O Si O O Si O Si O Si O O O Si Si Hf O O Hf Hf O O O O Hf O O O O O Hf O Hf O O O O Hf O O Hf O Hf O Hf O O O O O O Hf O O O O Hf Hf Hf O Hf O O Hf O O O Hf O Hf O O O Hf Hf O O Hf O Hf O O O Hf O Hf O O O O O O O O O U O U O Al O U O O O O O U O O O O O Al U U", "tags": "00101010110110110010100000011110010101010110100010100010111100111010101121212222121221211112112121121212221122221211212211212212212211211112121111111111111111111111111111111", "positions_angstrom": [[5.346, 7.885, 5.502], [6.791, 5.822, 5.903], [6.452, 7.734, 9.81], [0.037, 2.566, 6.718], [6.851, 6.305, 11.989], [3.437, 4.273, 8.137], [6.664, 1.844, 12.706], [1.665, 0.792, 5.75], [3.776, 8.776, 11.267], [7.831, 1.84, 10.31], [1.586, 2.216, 6.512], [7.175, 4.908, 9.794], [7.858, 8.618, 11.952], [2.336, 8.826, 7.248], [7.563, 0.375, 9.582], [1.666, 3.61, 9.789], [7.77, 0.373, 6.351], [4.191, 5.452, 5.878], [8.089, 3.886, 12.002], [1.474, 7.513, 7.725], [5.521, 4.061, 11.791], [8.383, 5.905, 6.172], [7.542, 0.557, 7.946], [5.347, 9.317, 7.698], [9.937, 8.491, 5.962], [5.214, 8.133, 8.813], [2.143, 9.734, 5.887], [9.389, 1.619, 12.443], [0.451, 3.594, 12.14], [3.92, 8.388, 9.706], [9.27, 9.074, 11.287], [5.153, 6.782, 7.898], [8.458, 3.424, 8.037], [0.716, 4.731, 17.405], [2.932, 2.97, 8.952], [3.65, 10.347, 11.47], [5.375, 6.476, 6.301], [6.236, 10.232, 10.143], [8.534, 5.994, 7.797], [2.335, 8.123, 11.688], [9.028, 3.075, 6.54], [3.923, 2.14, 12.615], [9.831, 4.776, 9.873], [8.937, 9.77, 6.052], [1.278, 5.782, 11.338], [9.098, 7.178, 5.425], [3.725, 9.862, 5.446], [1.899, 6.135, 6.945], [8.944, 10.03, 10.025], [8.52, 4.809, 8.908], [6.547, 7.811, 11.437], [2.922, 4.879, 6.706], [5.168, 9.394, 6.07], [10.449, 7.977, 7.417], [8.011, 2.259, 11.86], [0.84, 8.941, 5.183], [5.093, 8.235, 12.056], [10.217, 7.84, 10.838], [10.196, 9.678, 12.51], [0.467, 2.037, 12.563], [6.382, 10.398, 5.637], [2.355, 1.893, 7.898], [1.239, 7.295, 10.818], [3.747, 2.111, 10.038], [5.362, 2.83, 12.841], [8.192, 1.866, 5.843], [3.199, 1.362, 11.395], [2.261, 3.598, 5.914], [1.653, 7.224, 9.265], [8.988, 4.465, 5.688], [0.661, 4.418, 10.751], [6.907, 4.827, 11.388], [3.91, 2.56, 24.392], [9.098, 0.846, 17.614], [2.621, 4.314, 24.762], [5.499, 7.776, 19.537], [1.244, 4.312, 23.292], [0.122, 9.563, 22.995], [7.902, 6.056, 22.801], [7.896, 9.558, 22.801], [3.982, 0.988, 20.635], [3.906, 9.56, 24.392], [6.72, 6.077, 19.234], [5.375, 6.062, 22.994], [5.06, 7.811, 24.813], [6.778, 4.34, 21.1], [2.648, 9.561, 22.809], [5.47, 4.454, 19.384], [0.922, 1.595, 14.082], [0.156, 4.376, 19.404], [1.468, 0.818, 16.919], [7.866, 7.809, 24.753], [2.762, 3.101, 16.039], [1.558, 6.039, 19.404], [1.243, 7.814, 23.294], [9.53, 6.194, 19.0], [2.615, 0.811, 24.763], [2.908, 9.617, 20.701], [7.12, 2.616, 16.389], [3.912, 6.06, 24.39], [6.784, 0.775, 21.098], [6.495, 4.312, 23.287], [4.084, 7.788, 20.984], [10.307, 7.813, 24.817], [5.062, 4.311, 24.814], [2.618, 7.814, 24.765], [1.617, 9.607, 19.056], [1.497, 4.282, 21.166], [9.155, 9.56, 24.384], [2.652, 6.064, 22.808], [0.124, 2.563, 22.996], [5.371, 9.563, 22.997], [4.104, 4.257, 20.895], [9.157, 2.562, 24.385], [5.535, 0.651, 19.306], [0.165, 0.635, 19.101], [5.058, 0.812, 24.816], [2.622, 2.568, 20.66], [7.865, 0.814, 24.75], [10.305, 0.812, 24.814], [0.32, 7.76, 19.526], [6.319, 2.572, 19.276], [7.868, 4.314, 24.762], [4.288, 9.439, 19.105], [6.488, 0.813, 23.284], [7.898, 2.57, 22.801], [8.23, 9.561, 20.751], [0.127, 6.064, 23.001], [10.309, 4.31, 24.816], [1.5, 0.727, 21.113], [1.241, 0.812, 23.292], [9.156, 6.06, 24.387], [4.206, 0.715, 15.443], [9.331, 7.768, 21.017], [6.491, 7.812, 23.284], [6.775, 7.801, 21.155], [2.987, 6.006, 20.768], [0.989, 7.522, 17.421], [9.525, 9.333, 19.115], [2.65, 2.559, 22.81], [8.177, 6.071, 20.685], [5.372, 2.563, 22.996], [7.991, 2.654, 20.58], [9.289, 4.338, 20.936], [10.128, 2.787, 16.095], [6.294, 0.402, 17.307], [2.998, 3.733, 18.792], [4.08, 1.322, 17.908], [10.452, 7.512, 14.574], [5.031, 4.186, 17.311], [0.974, 2.458, 19.345], [9.605, 8.777, 16.557], [7.888, 9.693, 17.062], [2.595, 5.986, 15.854], [2.845, 4.927, 17.288], [5.296, 3.31, 14.404], [8.757, 2.58, 17.071], [6.953, 8.1, 16.95], [10.404, 9.676, 14.556], [8.923, 3.24, 18.739], [6.859, 9.448, 19.264], [1.758, 9.463, 15.004], [4.209, 6.178, 19.008], [9.252, 0.933, 20.531], [3.0, 10.053, 16.868], [8.88, 5.548, 15.767], [1.554, 7.928, 21.141], [3.997, 8.6, 16.616], [8.6, 10.219, 14.813], [1.576, 1.362, 11.573], [1.202, 2.285, 15.704], [10.225, 6.541, 16.369], [5.11, 2.342, 16.208]]}, "structure_after_r2SCAN": {"cell_angstrom": [10.5, 10.5, 30.0], "elements": "O O O O O O O O Si O Si O O O Si O Si O O Si O Si O O Si Si Si O O O Si O O O Si O Si O O O Si O O O O O O O O Si Si Si Si O Si O O O O Si O O Si O Si O Si O O O Si Si Hf O O Hf Hf O O O O Hf O O O O O Hf O Hf O O O O Hf O O Hf O Hf O Hf O O O O O O Hf O O O O Hf Hf Hf O Hf O O Hf O O O Hf O Hf O O O Hf Hf O O Hf O Hf O O O Hf O Hf O O O O O O O O O U O U O Al O U O O O O O U O O O O O Al U U", "tags": "00101010110110110010100000011110010101010110100010100010111100111010101121212222121221211112112121121212221122221211212211212212212211211112121111111111111111111111111111111", "positions_angstrom": [[5.346, 7.885, 5.502], [6.791, 5.822, 5.903], [6.455, 7.788, 9.822], [0.037, 2.566, 6.718], [6.783, 6.327, 11.989], [3.437, 4.273, 8.137], [6.573, 1.903, 12.719], [1.665, 0.792, 5.75], [3.77, 8.814, 11.275], [7.824, 1.857, 10.345], [1.586, 2.216, 6.512], [7.171, 4.915, 9.792], [7.859, 8.611, 11.962], [2.336, 8.826, 7.248], [7.557, 0.404, 9.573], [1.653, 3.615, 9.784], [7.77, 0.373, 6.351], [4.191, 5.452, 5.878], [8.012, 3.92, 12.031], [1.474, 7.513, 7.725], [5.452, 4.093, 11.735], [8.383, 5.905, 6.172], [7.542, 0.557, 7.946], [5.347, 9.317, 7.698], [9.937, 8.491, 5.962], [5.214, 8.133, 8.813], [2.143, 9.734, 5.887], [9.322, 1.68, 12.52], [0.339, 3.705, 12.083], [3.936, 8.42, 9.725], [9.241, 9.077, 11.272], [5.153, 6.782, 7.898], [8.458, 3.424, 8.037], [0.266, 5.583, 17.295], [2.932, 2.97, 8.952], [3.568, 10.376, 11.505], [5.375, 6.476, 6.301], [6.234, 10.299, 10.192], [8.534, 5.994, 7.797], [2.357, 8.128, 11.715], [9.028, 3.075, 6.54], [3.852, 2.175, 12.634], [9.827, 4.844, 9.859], [8.937, 9.77, 6.052], [1.3, 5.813, 11.315], [9.098, 7.178, 5.425], [3.725, 9.862, 5.446], [1.899, 6.135, 6.945], [8.925, 10.049, 10.037], [8.52, 4.809, 8.908], [6.524, 7.843, 11.443], [2.922, 4.879, 6.706], [5.168, 9.394, 6.07], [10.449, 7.977, 7.417], [7.937, 2.3, 11.885], [0.84, 8.941, 5.183], [5.095, 8.312, 12.08], [10.248, 7.886, 10.886], [10.117, 9.755, 12.53], [0.388, 2.198, 12.562], [6.382, 10.398, 5.637], [2.355, 1.893, 7.898], [1.267, 7.332, 10.819], [3.7, 2.109, 10.073], [5.274, 2.892, 12.8], [8.192, 1.866, 5.843], [3.126, 1.389, 11.423], [2.261, 3.598, 5.914], [1.662, 7.262, 9.274], [8.988, 4.465, 5.688], [0.661, 4.481, 10.692], [6.855, 4.859, 11.368], [3.694, 3.317, 24.362], [8.669, 1.779, 17.583], [2.405, 5.07, 24.732], [5.188, 8.519, 19.54], [1.028, 5.069, 23.262], [-0.094, 10.319, 22.965], [7.686, 6.812, 22.771], [7.681, 10.314, 22.771], [3.736, 1.755, 20.566], [3.691, 10.317, 24.362], [6.465, 6.861, 19.204], [5.159, 6.818, 22.964], [4.845, 8.567, 24.783], [6.543, 5.108, 21.068], [2.432, 10.317, 22.779], [5.275, 5.198, 19.298], [0.755, 1.939, 14.141], [-0.018, 5.085, 19.305], [1.145, 1.503, 16.928], [7.65, 8.566, 24.723], [2.4, 3.853, 15.961], [1.241, 6.867, 19.393], [1.028, 8.57, 23.264], [9.198, 6.948, 19.037], [2.4, 1.567, 24.733], [2.618, 10.381, 20.681], [6.764, 3.418, 16.446], [3.696, 6.817, 24.36], [6.51, 1.474, 21.067], [6.28, 5.068, 23.257], [3.804, 8.519, 20.969], [10.091, 8.57, 24.787], [4.847, 5.068, 24.784], [2.402, 8.57, 24.735], [1.292, 10.335, 19.025], [1.29, 5.046, 21.142], [8.939, 10.317, 24.354], [2.436, 6.821, 22.778], [-0.091, 3.319, 22.966], [5.155, 10.319, 22.967], [3.833, 4.902, 20.686], [8.941, 3.318, 24.355], [5.293, 1.4, 19.28], [-0.179, 1.369, 18.856], [4.842, 1.568, 24.786], [2.334, 3.285, 20.63], [7.649, 1.57, 24.72], [10.089, 1.568, 24.784], [0.041, 8.549, 19.528], [6.148, 3.299, 19.246], [7.652, 5.07, 24.732], [3.994, 10.207, 19.086], [6.272, 1.569, 23.254], [7.683, 3.326, 22.771], [7.926, 10.326, 20.688], [-0.088, 6.82, 22.971], [10.094, 5.066, 24.786], [1.305, 1.473, 21.155], [1.026, 1.569, 23.262], [8.941, 6.816, 24.357], [3.681, 1.32, 15.548], [9.063, 8.549, 20.99], [6.275, 8.569, 23.254], [6.505, 8.581, 21.122], [2.709, 6.7, 20.699], [0.346, 8.198, 17.385], [9.189, 10.096, 19.03], [2.434, 3.315, 22.78], [7.923, 6.81, 20.678], [5.156, 3.319, 22.966], [7.815, 3.432, 20.525], [9.093, 5.097, 20.896], [9.87, 3.452, 15.992], [5.943, 1.026, 17.174], [2.26, 4.634, 18.718], [3.873, 2.255, 17.948], [9.594, 8.074, 14.874], [4.569, 4.874, 17.363], [0.614, 3.104, 19.412], [9.754, 10.151, 16.544], [7.757, 10.522, 16.974], [2.61, 6.707, 15.716], [2.435, 5.699, 17.157], [5.155, 3.481, 14.345], [8.463, 3.591, 16.96], [7.586, 8.576, 16.895], [10.059, 10.158, 14.478], [8.685, 4.09, 18.678], [6.575, 10.176, 19.147], [1.425, 9.879, 15.05], [3.943, 6.897, 18.997], [8.96, 1.681, 20.415], [2.619, 10.569, 16.812], [8.18, 5.828, 16.362], [1.292, 8.722, 21.128], [3.705, 9.149, 16.705], [8.15, 10.679, 14.76], [1.506, 1.427, 11.668], [0.925, 2.885, 15.655], [9.304, 7.26, 16.686], [4.81, 2.98, 16.256]]}, "run_times": ["melt and quench of 2 cells with the learned potential PET-MAD, 64 runs (173 atoms): 2,999 to 6,741 s each on 4 vCPUs (AMD EPYC, Intel Xeon).", "r²SCAN relaxation, 126 runs (173 atoms): 633 to 6,068 s each on 16 vCPUs (AMD EPYC, Intel Xeon).", "HSE06 single point, 4 runs (173 atoms): 687 to 966 s each on 16 vCPUs (AMD EPYC, Intel Xeon)."]}